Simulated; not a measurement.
{"formula": "C21H16FN", "space_group": "P-1", "property": "Bader charges", "method": {"name": "r²SCAN+rVV10, with Bader's analysis of the density", "program": "our DFT code", "known_error": "In our tests on over 100 crystals, our DFT code's and VASP's mean charges of an element differed by 0.01 e in the median, and by about 0.3 e at most, in perchlorates, where our DFT code's match a calculation with all the electrons."}, "notes": ["Sites are numbered by element in the order of the structure's list, and are given only where an element's atoms differ by 0.05 e or more.", "A Bader charge is not an oxidation state: in a salt it's usually smaller, and in an alloy it also counts how the atoms share the space.", "Our own script averages the atoms' charges, and gives any maximum of the density on a bond between two like atoms of a non-metal or metalloid to those atoms.", "The remaining notes are on the crystal's structure and ground state.", "In a crystal of molecules, the gap in r²SCAN+rVV10 was typically 35 to 45% narrower than by G₀W₀ in our tests."], "values": {"mean_charges_e": {"C": 0.05, "H": 0.05, "N": -1.33, "F": -0.7}, "charges_of_unlike_sites_e": {"C1": -0.01, "C2": 0.02, "C3": 0.0, "C4": 0.41, "C5": -0.01, "C6": 0.39, "C7": 0.0, "C8": -0.04, "C9": 0.01, "C10": -0.03, "C11": 0.45, "C12": 0.0, "C13": -0.04, "C14": -0.04, "C15": -0.06, "C16": -0.04, "C17": -0.05, "C18": 0.33, "C19": -0.05, "C20": -0.06, "C21": -0.04}, "mean_basin_volumes_Å3": {"C": 10.8, "H": 6.6, "N": 10.6, "F": 15.4}}, "structure": {"cell": {"a": 8.73, "b": 8.654, "c": 10.279, "alpha": 74.95, "beta": 77.17, "gamma": 82.07}, "sites": [["C", "2i", 0.0188, 0.2987, 0.0745], ["C", "2i", 0.035, 0.2483, 0.4899], ["C", "2i", 0.0583, 0.2591, 0.3457], ["C", "2i", 0.0923, 0.7052, 0.6915], ["C", "2i", 0.114, 0.6868, 0.8252], ["C", "2i", 0.1257, 0.7204, 0.4656], ["C", "2i", 0.154, 0.2131, 0.5761], ["C", "2i", 0.1546, 0.3077, 0.6677], ["C", "2i", 0.1701, 0.2697, 0.106], ["C", "2i", 0.182, 0.8546, 0.2184], ["C", "2i", 0.1871, 0.2516, 0.2391], ["C", "2i", 0.2104, 0.7226, 0.3251], ["C", "2i", 0.2597, 0.8597, 0.0843], ["C", "2i", 0.2678, 0.0829, 0.5713], ["C", "2i", 0.2656, 0.2732, 0.7514], ["C", "2i", 0.3161, 0.5943, 0.2939], ["C", "2i", 0.3679, 0.7334, 0.0546], ["C", "2i", 0.369, 0.6591, 0.5722], ["C", "2i", 0.3777, 0.0477, 0.6562], ["C", "2i", 0.3775, 0.1425, 0.7468], ["C", "2i", 0.3948, 0.6004, 0.1595], ["H", "2i", 0.0057, 0.3119, 0.9697], ["H", "2i", 0.0676, 0.4095, 0.672], ["H", "2i", 0.0987, 0.9535, 0.2415], ["H", "2i", 0.2299, 0.6609, 0.8513], ["H", "2i", 0.2363, 0.9625, 0.0027], ["H", "2i", 0.2747, 0.2588, 0.0283], ["H", "2i", 0.2679, 0.0081, 0.5013], ["H", "2i", 0.2656, 0.3508, 0.8189], ["H", "2i", 0.3334, 0.4884, 0.3748], ["H", "2i", 0.4021, 0.7156, 0.6439], ["H", "2i", 0.3998, 0.5299, 0.6016], ["H", "2i", 0.4309, 0.7396, 0.95], ["H", "2i", 0.4344, 0.7082, 0.4697], ["H", "2i", 0.4661, 0.9477, 0.6503], ["H", "2i", 0.4653, 0.1162, 0.8113], ["H", "2i", 0.4766, 0.5001, 0.1368], ["N", "2i", 0.2016, 0.6933, 0.5752], ["F", "2i", 0.3349, 0.2243, 0.2666]], "relaxed_in": "r²SCAN+rVV10", "starting_structure": "a measured one from the Crystallography Open Database"}, "ground_state": {"method": "r²SCAN+rVV10", "program": "our DFT code", "energy_above_hull_meV_per_atom": 197, "magnetic_order": "none"}, "notes_on_the_results": {"notes": ["The remaining notes are on the crystal's structure and ground state.", "Its volume ends 5% smaller than in the measured structure from which it began. The calculation leaves out thermal and zero-point expansion."]}, "run_times": {"this_property": ["Our DFT code, r²SCAN+rVV10 single point with Bader charges (78 atoms, 60 k-points): 69 s on 16 vCPUs (Intel Xeon)."]}}